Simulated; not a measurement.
{"formula": "Co2GaAl", "space_group": "Fm-3m", "property": "surface energy and work function", "of": {"face": "(1 1 1)", "terminations": ["Co, with Al at 0.82 Å beneath it as cut", "Ga, with Co at 0.82 Å beneath it as cut"]}, "method": {"name": "r²SCAN on a slab", "program": "dft", "known_error": "In our r²SCAN tests on four faces of Fe and Ni, work functions were 0.25 to 1.0 eV too low, and Fe's mean surface energy matched measurement; other magnets' are untested."}, "notes": ["The slab was started in the crystal's magnetic order, and no other was tried at the face.", "The surface stress is rough: in our test on one face of a metal, it went from 0.8 to 1.9 N/m with the mesh and the thickness.", "The moments are sizes, for each element's outermost atoms, however deep those lie. Each is within a sphere whose radius is about 0.4 of its atom's shortest bond, so a change in that bond at the face changes the value by that alone.", "The cut breaks 28.5 Co–Ga (2.46 Å), 14.3 Co–Al (2.46 Å), 14.3 Co–Co (2.81 Å) and 14.3 Ga–Al (2.81 Å) bonds per nm², for the two new faces together.", "The slab's two sides differ, so its energy and stress are their means, and any pair of numbers is in the order of the terminations.", "The slab is bare and stoichiometric. A learned potential (PET-OMat) chose its cut and starting positions, from which r²SCAN relaxed it, with its middle held. A reconstruction may have been missed, and no other thickness was tried.", "The remaining notes are on the crystal's structure and ground state.", "r²SCAN puts the magnetic metals Cr, Fe and Co too low in energy beside many of their compounds, so one that has been made can seem unstable, most of all where that element is among its competing phases.", "r²SCAN can give a metal moments that are too large, or that the real one lacks, and can choose the wrong order."], "caution": "Some of these results are doubtful; see the notes after them.", "structure": {"cell": {"a": 5.69}, "sites": [["Co", "8c", 0.25, 0.25, 0.25], ["Ga", "4a", 0, 0, 0], ["Al", "4b", 0.5, 0.5, 0.5]], "relaxed_in": "r²SCAN", "starting_structure": "a calculated one from the Alexandria database", "slab": {"atoms": 32, "thickness_A": 13.1, "surface_cell": {"a": 3.98, "b": 7.05, "gamma": 90.0}}}, "values": {"mean_surface_energy_J_per_m2": 2.46, "work_function_eV": [4.14, 5.01], "mean_tensile_surface_stress_averaged_over_directions_N_per_m": 1.3, "outer_atoms_move_out_from_slab_middle_A": [{"Co": -0.14}, {"Ga": 0.01}], "moment_within_spheres_of_topmost_atoms_μB": [{"Co": 1.79}, {"Co": 1.08}], "their_moment_within_spheres_in_the_crystal_μB": [{"Co": 0.7}, {"Co": 0.7}]}, "ground_state": {"method": "r²SCAN", "program": "dft", "energy_above_hull_meV_per_atom": 2, "magnetic_order": "antiferromagnetic"}, "notes_on_the_results": {"notes": ["Those differ slightly, which adds to the error of any difference between the runs, and can by itself fail a check.", "Another cut of this face gives 2.23 J/m², as the mean of its two sides.", "Another cut of this face gives 2.45 J/m².", "The remaining notes are on the crystal's structure and ground state.", "In its magnetic order, a distortion strains the crystal by up to 2.2%, which is averaged out in the structure that is given."]}, "run_times": {"this_property": ["The learned potential PET-OMat, first guess at the structure, which DFT may not use (8 atoms): 15 s on 4 vCPUs (Intel Xeon).", "The learned potential PET-OMat, screening and relaxations of candidate slabs, 3 runs (at most 96 atoms): from 27 s (1 face) to 76 s (7 faces) on 16 vCPUs, summing to 2.5 min.", "r²SCAN relaxation in a fixed cell, 5 runs (spin-polarised, cell with vacuum): from 61 s (32 atoms, 49 k-points, 5 steps) to 7.5 min (64 atoms, 30 k-points, 6 steps) on 16 vCPUs, summing to 18 min.", "r²SCAN single point, 11 runs (spin-polarised): from 10 s (8 atoms, 2,352 k-points) to 5.2 min (64 atoms, 56 k-points, cell with vacuum) on 16 vCPUs, summing to 22 min.", "r²SCAN relaxation in a fixed cell (16 atoms, 100 k-points, spin-polarised, cell with vacuum, 5 steps): 13 min on 16 vCPUs (Intel Xeon).", "Together these used 15 vCPU-hours.", "These runs were for 6 cuts of its faces together."]}}